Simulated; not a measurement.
{"formula": "DyCuS2", "space_group": "Pnma", "property": "electric field gradients and quadrupole couplings", "method": {"name": "r²SCAN", "program": "our DFT code", "known_error": "In our tests on 74 crystals, 83 quadrupole couplings of various elements lay typically 10% from the measured ones, and within 25% four times in five, though small ones can be far off."}, "notes": ["The gradients are for atoms at rest. Vzz is the tensor's principal value of largest size. A coupling is the size of eQVzz/h, for the isotope's tabulated quadrupole moment Q (Stone, IAEA, INDC(NDS)-0833, 2021). A site's number counts its element's sites in the structure's order.", "Any hyperfine field from the 4f moments of Dy is left out.", "The remaining notes are on the crystal's structure and ground state.", "Dy is calculated as trivalent, with its 4f electrons held in the core, so their moment and levels are left out. Its PAW file is pslibrary's, regenerated with an added f projector that was set by agreement with VASP.", "r²SCAN puts Cu's and Ag's filled d levels too high, so such a compound's gap is typically 0.6 to 1.1 eV too narrow, and can close."], "structure": {"cell": {"a": 13.418, "b": 3.94, "c": 6.237}, "sites": [["Dy", "4c", 0.1341, 0.25, 0.0013], ["Cu", "4c", 0.4567, 0.25, 0.1241], ["S", "4c", 0.2973, 0.25, 0.2564], ["S", "4c", 0.4608, 0.25, 0.7466]], "relaxed_in": "r²SCAN", "starting_structure": "a calculated one from the Materials Project"}, "values": {"sites": {"Dy": {"Vzz_1e21_V_per_m2": null}, "Cu": {"Vzz_1e21_V_per_m2": -2.98, "asymmetry": 0.01, "Vzz_axis": "towards a neighbouring S", "isotope": "63Cu", "quadrupole_coupling_size_MHz": 15.9, "highest_NQR_line_MHz": 7.93}, "S1": {"Vzz_1e21_V_per_m2": 4.62, "asymmetry": 0.22, "isotope": "33S", "quadrupole_coupling_size_MHz": 7.75, "highest_NQR_line_MHz": 3.91}, "S2": {"Vzz_1e21_V_per_m2": -5.05, "asymmetry": 0.18, "isotope": "33S", "quadrupole_coupling_size_MHz": 8.47, "highest_NQR_line_MHz": 4.26}}}, "ground_state": {"method": "r²SCAN", "program": "our DFT code", "energy_above_hull_meV_per_atom": 0, "magnetic_order_without_4f_moments": "none"}, "notes_on_the_results": {"notes": ["In 10²¹ V/m², Vzz comes out as −2.2 (asymmetry 0.47) at Dy. That isn't given as a value, since the 4f electrons are frozen as a round shell, which leaves out their own gradient.", "Among the atoms of Cu, Vzz lies along 2 different directions.", "By Löwdin's projections, Cu's d orbitals hold 9.79 electrons, and dxy + dx²−y² − (dxz + dyz)/2 − dz² is −0.01, with z along the axis of Vzz. These counts move charge from anions to cations, so they compare only between sites with like neighbours, and to about 0.03 electron. A positive imbalance makes Vzz more positive, but uneven p orbitals, which aren't counted, often outweigh it.", "The remaining notes are on the crystal's structure and ground state.", "The crystal's relaxation began in space group P2_12_12_1 with 16 atoms in the primitive cell, and ended within 0.03 Å of the higher symmetry of space group Pnma."]}, "run_times": {"this_property": ["Our DFT code, r²SCAN single point with electric field gradients (16 atoms, 112 k-points): 27 s on 4 vCPUs (AMD EPYC).", "Our DFT code, r²SCAN single point (16 atoms, 112 k-points): 37 s on 4 vCPUs (AMD EPYC).", "Together these used 4.3 vCPU-minutes."]}}